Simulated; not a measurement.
{"formula": "Mg2Ag2Zn15", "space_group": "R-3m", "property": "relaxed structure and formation energy", "method": {"name": "r²SCAN", "program": "dft", "known_error": "On alloys and other crystals with few anions or none in our tests, it missed measured formation enthalpies by 0.05 eV per atom and volumes by 1.5% on average. Its competing phases and elements may have used any of our builds. Put on one zero, their energies agreed within 0.13 meV per atom in nine of ten, but about one magnetic run in fifty ended in another state."}, "notes": ["A learned potential took the relaxation's first steps, and DFT finished it. No distortion of lower symmetry was looked for, except any that an order of spins or orbitals brings, so the crystal may be unstable against one.", "The hull is built from a list of measured and predicted phases of these elements, in the same method. Most of those were relaxed by a learned potential and then loosely by DFT, which in a few left the potential's cell as it was.", "In our tests the cohesive energies of 22 transition metals missed by 0.4 eV per atom on average, and a compound carries its elements' errors in proportion.", "The states at the Fermi level are averaged over about 0.1 eV.", "A label such as Zn1 counts that element's sites, in the structure's order.", "The formation energy is relative to hcp Mg, fcc Ag and hcp Zn.", "Our list of phases has no other structure of this formula, so none was compared."], "structure": {"cell": {"a": 8.95, "c": 12.743}, "sites": [["Mg", "6c", 0, 0, 0.3497], ["Ag", "6c", 0, 0, 0.1133], ["Zn", "9d", 0.5, 0, 0.5], ["Zn", "18f", 0.3033, 0, 0], ["Zn", "18h", 0.1612, 0.8388, 0.4868]], "relaxed_in": "r²SCAN", "before_relaxation": {"source": "a calculated one from the Alexandria database", "space_group": "R-3m", "cell": {"a": 9.046, "c": 13.058}, "sites": [["Mg", "6c", 0, 0, 0.3472], ["Ag", "6c", 0, 0, 0.112], ["Zn", "9d", 0.5, 0, 0.5], ["Zn", "18f", 0.3016, 0, 0], ["Zn", "18h", 0.1604, 0.8396, 0.4838]]}}, "values": {"formation_energy_eV_per_atom": -0.037, "energy_above_hull_meV_per_atom": 36, "cohesive_energy_eV_per_atom": 1.68, "band_gap_eV": 0.0, "states_at_fermi_level_per_eV_per_atom": 0.25, "unenhanced_sommerfeld_coefficient_mJ_per_K2_per_mol_of_atoms": 0.6, "density_g_per_cm3": 7.02, "volume_Å3_per_atom": 15.51, "magnetic_order": "none", "dimensions_of_bonding": 3, "is_polar": false, "nearest_neighbours_Å": {"Zn–Zn": 2.52, "Ag–Zn": 2.67, "Mg–Ag": 3.01}, "neighbours": {"Mg": "1 Ag at 3.01 Å and 18 Zn at 3.05 to 3.48 Å", "Ag": "12 Zn (3 at 2.67, 3 at 2.80 and 6 at 3.07 Å), 1 Ag at 2.89 Å and 1 Mg at 3.01 Å", "Zn1": "8 Zn (4 at 2.53 and 4 at 2.63 Å) and 2 Ag at 2.67 Å", "Zn2": "8 Zn at 2.53 to 2.71 Å, 2 Ag at 3.07 Å and 2 Mg at 3.13 Å", "Zn3": "8 Zn (2 at 2.52, 4 at 2.63 and 2 at 2.68 Å), 1 Ag at 2.80 Å and 3 Mg (1 at 3.05, 1 at 3.25 and 1 at 3.43 Å)"}, "shortest_distances_of_other_pairs_Å": {"Mg–Mg": 3.83}, "lowest_mixture_of_other_formulas": [{"formula": "Mg2Zn11", "space_group": "Pm-3", "share_of_atoms": 0.368, "formation_energy_eV_per_atom": -0.084, "structure_is_from": "the Materials Project"}, {"formula": "AgZn5", "space_group": "P-62m", "share_of_atoms": 0.34, "formation_energy_eV_per_atom": -0.032, "structure_is_from": "OQMD"}, {"formula": "MgAgZn4", "space_group": "F-43m", "share_of_atoms": 0.291, "formation_energy_eV_per_atom": -0.109, "structure_is_from": "Alexandria"}], "energy_above_that_mixture_meV_per_atom": 36}, "notes_on_the_results": {"notes": ["No lower state came from starting with parallel spins."]}, "run_times": {"relaxation_and_ground_state": ["The learned potential PET-MAD, first guess at the structure, which DFT may not use (19 atoms): 12 s on 4 vCPUs (AMD EPYC).", "r²SCAN single point, 2 runs (19 atoms): 10 s (112 k-points, light settings) and 16 s (32 k-points, spin-polarised) on 4 vCPUs (AMD EPYC).", "r²SCAN single point, 3 runs (19 atoms): from 7 s (112 k-points, spin-polarised, light settings) to 9 s (400 k-points) on 16 vCPUs (AMD EPYC), summing to 24 s.", "r²SCAN relaxation, 2 runs (19 atoms): 14 s (175 k-points, 6 steps) and 16 s (400 k-points, 4 steps) on 16 vCPUs (AMD EPYC).", "r²SCAN single point with band energies (19 atoms, 175 k-points, bands at 98 k-points): 18 s on 16 vCPUs (AMD EPYC).", "Together these used 22 vCPU-minutes."]}}